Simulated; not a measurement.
{"formula": "CaLa2CoSn", "space_group": "P4/mmm", "property": "magnetic ground state among collinear orders", "method": {"name": "r²SCAN", "program": "dft", "known_error": "On metals of V to Ni other than oxides and halides in our tests, it told rightly whether a magnet has a net moment or is an antiferromagnet in 82 of 96, made strong magnets' net moments 14% too large on average, and gave moments to 13 of 22 that have no magnetic order. Its competing phases and elements may have used any of our builds. Put on one zero, their energies agreed within 0.13 meV per atom in nine of ten, but about one magnetic run in fifty ended in another state."}, "notes": ["The values leave out spin–orbit coupling.", "r²SCAN puts the magnetic metals Cr, Fe and Co too low in energy beside many of their compounds, so one that has been made can seem unstable, most of all where that element is among its competing phases."], "structure": {"cell": {"a": 5.154, "c": 5.411}, "sites": [["Ca", "1a", 0, 0, 0], ["La", "2e", 0, 0.5, 0.5], ["Co", "1b", 0, 0, 0.5], ["Sn", "1c", 0.5, 0.5, 0]], "relaxed_in": "r²SCAN", "starting_structure": "a calculated one from the Alexandria database"}, "values": {"magnetic_order": "none", "kind_of_order_is_decided_in_this_method": true, "net_moment_μB_per_formula_unit": 0.0}, "ground_state": {"method": "r²SCAN", "program": "dft", "energy_above_hull_meV_per_atom": 128}, "notes_on_the_results": {"notes": ["No lower state came from starting with parallel spins."]}}